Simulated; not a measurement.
{"formula": "C8N4S3", "space_group": "P2_1/c", "property": "band gap", "method": {"name": "HSE06, without phonons or spin–orbit coupling, but for the values that name the coupling", "program": "dft", "known_error": ""}, "notes": ["Coordinates of k are in the reciprocal axes of the conventional cell."], "structure": {"cell": {"a": 11.836, "b": 6.652, "c": 14.068, "beta": 123.62}, "sites": [["C", "4e", 0.0236, 0.0495, 0.3918], ["C", "4e", 0.0991, 0.614, 0.8933], ["C", "4e", 0.2018, 0.6107, 0.8742], ["C", "4e", 0.246, 0.6907, 0.3769], ["C", "4e", 0.2907, 0.1478, 0.1766], ["C", "4e", 0.3087, 0.0085, 0.2598], ["C", "4e", 0.3531, 0.6813, 0.7623], ["C", "4e", 0.3859, 0.7379, 0.6836], ["N", "4e", 0.0417, 0.6835, 0.1126], ["N", "4e", 0.1852, 0.5465, 0.3958], ["N", "4e", 0.2767, 0.2348, 0.61], ["N", "4e", 0.4189, 0.716, 0.123], ["S", "4e", 0.0728, 0.8594, 0.9162], ["S", "4e", 0.2707, 0.1045, 0.3554], ["S", "4e", 0.378, 0.63, 0.3593]], "relaxed_in": "r²SCAN+rVV10", "starting_structure": "a measured one from the Crystallography Open Database"}, "values": {"band_gap_eV": 2.34, "gap_type": "direct", "valence_top_at": "zone-boundary point k = (0.5, 0, 0)", "conduction_bottom_at": "zone-boundary point k = (0.5, 0, 0)", "least_direct_gap_eV": 2.34, "band_gap_with_spin_orbit_eV": 2.34}, "ground_state": {"method": "r²SCAN+rVV10", "program": "dft", "energy_above_hull_meV_per_atom": 485, "band_gap_eV": 1.64, "magnetic_order": "none"}, "notes_on_the_results": {"notes": ["Spin–orbit coupling doesn't change the gap in r²SCAN on this structure, and so is taken not to change HSE06's."]}, "run_times": {"this_property": ["HSE06 single point with band energies (60 atoms, 9 k-points, bands at 7 k-points): 33 s on 32 vCPUs (Intel Xeon).", "r²SCAN single point, 2 runs (60 atoms): 12 s (12 k-points) and 18 s (50 k-points) on 16 vCPUs (Intel Xeon).", "r²SCAN single point with band energies, 2 runs (60 atoms, 12 k-points): 15 s (bands at 5 k-points) and 43 s (bands at 55 k-points) on 16 vCPUs (Intel Xeon).", "r²SCAN+SOC single point with band energies (60 atoms, 12 k-points, with a search for the band edges over many further k-points): 63 s on 16 vCPUs (Intel Xeon).", "Together these used 58 vCPU-minutes.", "Of these, the runs added for a study of the band edges with spin–orbit coupling (methods run: r²SCAN, r²SCAN+SOC) used 40 vCPU-minutes.", "A calculation may also rest on runs that weren't added for it."]}}